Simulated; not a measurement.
{"molecule": "ZnMe(hfac)", "what": "The cross section and rate for the ionisation of (hexafluoroacetylacetonato)(methyl)zinc by electrons, with its polarisability, in the gas", "formula": "C6H4F6O2Zn", "ligands": {"Me": "methyl", "hfac": "hexafluoroacetylacetonato"}, "about": "Each species is calculated as one molecule in vacuum, in its lowest form found. Molecules are chosen to fill series, and some have never been made.", "series": ["The ions of MMe(hfac), in the gas", "The ions of Zn(hfac)X, in the gas", "The ions of ZnMeX, in the gas"], "method": {"structure": "The lowest form found of the neutral, a singlet, from starts that the learned potential OrbMol-v2 proposed. It was relaxed in ωB97X-D3(BJ), in PySCF.", "cross_section": "The binary-encounter-Bethe (BEB) model of Kim and Rudd (Phys. Rev. A 50, 3954), a formula with no fitted constant, on the binding and kinetic energies of Hartree–Fock orbitals from PySCF 2.15.1. Those are in def2-TZVP. The level with the largest share (99%) of the orbital that ωB97X-D3(BJ)'s ion lacks is moved to ωB97M-V's vertical ionisation energy, as is any that lies above that, and the others keep Hartree–Fock's energies, which are often too deep. The rates depend strongly on those levels, so they're rougher than the peak. It's the total over all the ions that a collision gives, but leaves out excitation followed by autoionisation. Orbitals of like energies are listed together. Atoms beyond Ne have that basis uncontracted, and SBKJC core potentials, after Huo and Kim (Chem. Phys. Lett. 319, 576). Ionisation from those cores is left out.", "on_G₀W₀'s_levels": "The same sum, on ωB97X-D3(BJ)'s orbitals in that basis, with their binding energies from PySCF's G₀W₀ (density-fitted, by analytic continuation), and with no level moved. Each estimates a band of the photoelectron spectrum, without spin–orbit coupling, though beyond about 20 eV a real band often breaks up into satellites. Levels that DFT puts deeper than 40 eV only keep DFT's energies, and are marked so. A level's make-up is Löwdin's, in the free atoms' orbitals.", "dipole_and_polarisability": "ωB97M-V without its VV10 term, in PySCF, with all electrons in x2c-TZVPPall and diffuse functions. The polarisability is the electronic part alone, from the dipole in small static fields."}, "checks_against_measurements": ["On 13 measured peak cross sections of main-group molecules (etchants, CO2 and halides of Si, Ga, Ge and Sn), BEB on Hartree–Fock's levels is off by a mean of 1.54 Å² (20.6%), and it misses the limits that were set beforehand (20% in values, 50% in their differences, and 85% of those with the right sign). Its mean signed error is -9.8%, and its largest is 3.71 Å². Its differences between related molecules are 38% off, and 10 of the 11 that are clearly not zero have the right sign. On those 13, BEB on G₀W₀'s levels is off by 22.7%, and misses the limits too. On 7 more (alcohols, oxides of nitrogen and C2H2), which are too few to judge, the two are off by 12.5% and 20.6%, or 16.1% and 19.5% with a rough value for SiMe4.", "The rates, and the cross sections away from the peak, aren't checked.", "On 240 measured photoelectron bands up to 20 eV, of 50 small closed-shell molecules with no metal (matched in order), G₀W₀ is off by a mean of 0.24 eV (1.6%) and at most 1.0 eV, which passes the limit of 3% that was set beforehand. On 58 measured first bands of closed shells, many with heavy atoms, G₀W₀ is off by a mean of 0.15 eV (1.3%) and at most 0.5 eV, which passes the limit of 3% that was set beforehand. Radicals' aren't checked.", "On 16 measured polarisabilities (of hydrides, halides, three metallocenes and OsO4), ωB97M-V is off by a mean of 0.31 Å³ (3.6%), which passes the limit of 6% that was set beforehand, as do its trends. It had no case like this one, so this counts as unchecked."], "vertical_ionisation_energy_eV": {"ωB97M-V": 10.02, "PBE0-D3(BJ)": 9.92, "r²SCAN-D4": 9.73, "B2GP-PLYP-D3(BJ)": 10.17}, "Hartree–Fock_orbitals_[binding_eV,kinetic_eV,electrons]": [[10.7, 40.5, 2, "moved to the ionisation energy"], [10.9, 33.0, 2], [13.0, 75.5, 2], [14.4, 28.7, 4], [14.7, 64.1, 2], [15.9, 58.1, 2], [16.9, 60.6, 2], [17.0, 52.1, 2], [17.3, 73.6, 2], [18.4, 93.1, 6], [18.7, 88.2, 6], [18.9, 70.2, 2], [19.0, 98.6, 2], [19.9, 87.2, 8], [20.9, 134.1, 2], [21.5, 81.4, 2], [21.5, 267.8, 2], [21.9, 296.6, 4], [22.3, 215.5, 4], [23.0, 76.1, 6], [23.1, 86.3, 2], [24.1, 62.2, 2], [24.8, 48.5, 2], [25.2, 71.9, 2], [27.4, 68.7, 2], [28.6, 64.5, 2], [30.5, 50.0, 2], [39.2, 70.9, 4], [45.1, 105.1, 8], [47.6, 91.1, 4], [106.4, 151.1, 6], [158.6, 79.1, 2], [308.0, 436.0, 8], [313.9, 436.5, 4], [560.8, 794.4, 4], [717.3, 1013.4, 12]], "BEB_cross_section_Å²": {"12 eV": 0.347, "15 eV": 1.15, "20 eV": 3.45, "30 eV": 9.2, "50 eV": 15.9, "70 eV": 18.7, "100 eV": 19.8, "200 eV": 18.0, "500 eV": 11.9, "1000 eV": 7.66}, "its_peak": {"eV": 108, "Å²": 19.9}, "BEB_rate_coefficient_for_Maxwellian_electrons_m³_per_s": {"kT = 2 eV": {"value": 2e-16, "with_the_methods'_highest_and_lowest_ionisation_energies": [1.9e-16, 2.2e-16]}, "kT = 3 eV": {"value": 1.8e-15, "with_the_methods'_highest_and_lowest_ionisation_energies": [1.7e-15, 1.9e-15]}, "kT = 5 eV": {"value": 1.4e-14, "with_the_methods'_highest_and_lowest_ionisation_energies": [1.4e-14, 1.4e-14]}, "kT = 10 eV": {"value": 9.2e-14, "with_the_methods'_highest_and_lowest_ionisation_energies": [9.1e-14, 9.3e-14]}}, "on_G₀W₀'s_levels": {"G₀W₀_levels_[binding_eV,kinetic_eV,electrons,make-up]": [[10.2, 46.6, 2, "56% C 2p, 40% O 2p"], [10.6, 39.0, 2, "70% C 2p"], [11.2, 84.8, 2, "63% O 2p"], [12.7, 71.3, 2, "61% O 2p"], [13.8, 38.7, 4, "56% C 2p, 36% H 1s"], [14.2, 72.9, 2, "57% O 2p, 21% C 2p"], [15.1, 79.7, 4, "52% F 2p, 22% C 2p"], [15.4, 83.0, 2, "65% F 2p"], [15.7, 96.3, 4, "99% F 2p"], [16.2, 90.1, 8, "78% F 2p"], [16.2, 172.6, 2, "41% Zn 3d, 21% O 2p"], [16.6, 107.4, 2, "43% F 2p"], [17.0, 141.9, 2, "62% F 2p, 26% Zn 3d"], [17.2, 104.7, 4, "84% F 2p"], [17.2, 245.8, 4, "78% Zn 3d"], [17.3, 91.7, 2, "93% F 2p"], [17.3, 192.3, 2, "57% Zn 3d"], [17.3, 282.4, 2, "92% Zn 3d"], [18.3, 114.0, 2, "35% C 2p, 26% Zn 3d"], [18.9, 85.0, 2, "30% F 2p, 25% O 2p"], [19.0, 74.3, 2, "38% O 2p"], [20.7, 76.4, 8, "71% F 2p"], [21.3, 61.2, 2, "42% F 2p, 36% C 2p"], [22.0, 38.4, 2, "52% C 2s, 39% H 1s"], [22.4, 72.5, 2, "47% F 2p, 23% C 2p"], [24.0, 70.4, 2, "34% F 2p, 22% C 2s"], [24.9, 65.0, 2, "30% C 2p, 26% C 2s"], [25.9, 50.9, 2, "48% C 2s, 31% C 2p"], [33.1, 71.7, 4, "57% O 2s"], [38.5, 105.4, 8, "82% F 2s"], [40.0, 89.4, 4, "68% F 2s, 21% C 2s", "DFT's"], [90.7, 150.4, 6, "100% Zn 3p", "DFT's"], [137.9, 78.7, 2, "99% Zn 3s", "DFT's"], [281.7, 435.5, 8, "99% C 1s", "DFT's"], [287.1, 435.9, 4, "100% C 1s", "DFT's"], [524.3, 793.8, 4, "100% O 1s", "DFT's"], [675.3, 1012.8, 12, "100% F 1s", "DFT's"]], "BEB_cross_section_Å²": {"12 eV": 0.368, "15 eV": 1.39, "20 eV": 4.7, "30 eV": 11.6, "50 eV": 19.1, "70 eV": 22.1, "100 eV": 23.3, "200 eV": 21.1, "500 eV": 13.9, "1000 eV": 8.9}, "its_peak": {"eV": 106, "Å²": 23.3}, "BEB_rate_coefficient_for_Maxwellian_electrons_m³_per_s": {"kT = 2 eV": 2.3e-16, "kT = 3 eV": 2.3e-15, "kT = 5 eV": 1.8e-14, "kT = 10 eV": 1.1e-13}, "agreement": "Its first level, at 10.21 eV, is 2% above ωB97M-V's vertical ionisation energy. Its peak is 17% above that on Hartree–Fock's levels, and its rate at kT = 3 eV is 25% above theirs."}, "in_ωB97M-V": {"dipole_moment_D": 0.28, "mean_polarisability_Å³": 16.5}, "atoms_in_ωB97X-D3(BJ)_Å": "Zn 0.000 0.000 0.000; C 1.398 0.084 1.343; H 1.280 -0.731 2.076; H 1.359 1.037 1.893; H 2.395 -0.013 0.886; F -4.116 2.135 -0.347; C -4.136 0.857 -0.750; F -4.935 0.774 -1.825; F -4.676 0.113 0.227; C -2.695 0.373 -1.043; O -1.921 0.494 -0.058; C -2.398 -0.140 -2.312; C -1.112 -0.598 -2.626; C -0.843 -1.165 -4.041; F 0.113 -0.446 -4.647; F -1.935 -1.144 -4.819; F -0.423 -2.435 -3.950; O -0.096 -0.616 -1.883; H -3.179 -0.184 -3.066", "run_times": ["ωB97X-D3(BJ) relaxations of a neutral species, with its vibrations, and its single points in four functionals and with spin–orbit coupling, and its ions at that structure, its Hartree–Fock orbitals and its dipole in small fields, in PySCF (19 atoms): 2,474 s on 16 vCPUs (Intel Xeon).", "ωB97X-D3(BJ) single points of a neutral and its cation, with the neutral's Hartree–Fock orbitals and G0W0 levels, in PySCF (19 atoms): 385 s on 16 vCPUs (AMD EPYC)."]}